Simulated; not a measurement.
{"property": "capture of carriers at a defect's level", "host": "Hf₀.₅Zr₀.₅O₂ in hafnia's polar orthorhombic form, with Hf and Zr in alternate (001) planes", "formula": "HfZrO4", "space_group": "Pc", "defect": "N on a site of O next to N on a site of O", "symbol": "N_O–N_O", "level": "(-1/-2)", "lies_on": "site 3 of O's 4 kinds (2 Hf and 2 Zr at a mean 2.19 Å in the crystal) and site 4 of O's 4 kinds (2 Hf and 2 Zr at a mean 2.19 Å in the crystal)", "series": ["Capture at the levels of N_O–N_O in Hf₀.₅Zr₀.₅O₂ in hafnia's polar orthorhombic form, with Hf and Zr in alternate (001) planes", "Capture at the (-1/-2) level of N_O in Hf₀.₅Zr₀.₅O₂ in hafnia's polar orthorhombic form, with Hf and Zr in alternate (001) planes, alone and with a neighbouring defect"], "method": "Every value is calculated by DFT, and not measured, in our plane-wave PAW DFT code. Each is under its method's name: the screened hybrid HSE06; DD-r²SCAN, which is r²SCAN with a share of 1/ε∞ = 0.205 of unscreened exact exchange; the middle-range hybrid HISS; or plain r²SCAN, whose gap is too narrow. The cell has 144 sites, on r²SCAN's lattice, with one mean-value k-point and smooth cutoffs centred on 510 eV (HSE06 and HISS) and 540 eV (DD-r²SCAN and r²SCAN). Each charge's start came from a search of many sites, shapes and spins in r²SCAN and HSE06, on an earlier build. HSE06 relaxed those starts. To find two states that a downhill path joins, one charge's structure is then given the other charge and relaxed. Each method relaxed both states at those spins, and followed each along the line through the minima, with closed shells kept unpolarised. Lower electronic states were searched for at both minima's structures, and not at the other points. The points take a looser SCF tolerance than the default, which moved a test's energy by under 0.2 meV. Where the carrier leaves its orbital on the defect, the difference of the two curves is extended as a straight line. Levels have Kumagai and Oba's correction (Phys. Rev. B 89, 195205), and count from that method's own band edges. The ions beyond the cell are added, as a second vibration that a point charge displaces, to the relaxation energies, Huang–Rhys factors, light, barriers and cross-sections. Cross-sections follow Alkauskas, Yan and Van de Walle (Phys. Rev. B 90, 075202), on each method's anharmonic curves. All take HSE06's electron–phonon coupling with the bands within 26 meV of the edge, uncorrected for the cell's charge, and a point charge's Sommerfeld factor at HSE06's harmonic mean mass. That analysis is by our own code. There is no spin–orbit coupling, dispersion term, vibrational entropy or narrowing of the gap by vibrations.", "lab_check": {"result": "This kind missed most of the marks that were set before it was compared with measurements. Only its levels passed. The figures are HSE06's, mostly for Si, Ge and GaN, and no gate oxide or silicon nitride was checked.", "levels": "Passed in HSE06 and DD-r²SCAN, and missed in the other two. 55 of 57 were found, and missed by 0.13 eV on average (10% of the gap), and by up to 0.67. DD-r²SCAN's missed by 0.13, HISS's by 0.18 and r²SCAN's by 0.28. Differences within a host missed by 0.14 eV, which is 90% of their mean size, though those over 0.2 eV had the right sign in 93% of pairs. The only three in oxides (Ga₂O₃ and ZnO) were all about 0.4 eV too shallow (34 to 71% of their depth). HSE06's gaps of GaN and AlN are 8% too narrow, and the other hybrids' 5 to 16% too wide. Oxides' gaps may be further off.", "relaxation_energies": "Missed. 20 were too large by 0.17 eV on average (53% of the measured mean), as an offset and not a factor, and the other hybrids' were larger still. In GaN about 0.07 eV of that comes from how the measured ones are defined. Changes within a host were good to 28%, and those over 0.1 eV had the right sign in 96% of pairs. Ten phonon energies were 37% too low, largely as they leave out the ions beyond the cell.", "light": "Missed. All 16 energies were too low, by 0.45 eV on average (17%; DD-r²SCAN's missed by 12% and HISS's by 11%) and by up to 1.3 in ZnO, though changes over 0.2 eV within a host all had the right sign. Ten widths in GaN were within 11% on average, but their order was unreliable.", "cross_sections": "Missed badly. 30 of 44 got a value. The 16 that release under three times their relaxation energy were off by a median factor of 10, and by up to 10⁵. The other 14 were off by a median factor of about 6,000, and by up to 10¹⁰ or more, nearly all too low, as were all 7 at attractive centres.", "barriers": "Missed. The cross-sections' own had a value for only 11, which missed by 0.02 eV on average, or as much as their size. Of the 16 classical barriers on the curves, 8 were under 0.1 eV, and the rest were 0.12 to 2.3 eV. So a high barrier or a small cross-section here doesn't show that the real capture is slow."}, "known_error": "A random sample, of 69 levels of 25 defects, was repeated in HSE06 in a cell about twice as large, at one k-point. In gaps over 2 eV the levels moved by 0.3% of the gap on average, the relaxation energies by 1.5% of their mean and the barriers by 5% of theirs. In narrower gaps those were 1.3%, 7% and 27%, the last mostly in a few cases. Cross-sections typically moved under twofold, but at worst by over 10⁵ (in Ge). By the later, fuller set of those repeats, about one in nine distances between the minima, and one in seven Huang–Rhys factors, moved by 10% or more. Searching 26 crossings in all coordinates changed their barriers by about 20% of their mean, and lowered 5 by over 0.1 eV. In a small cell, VASP's HSE06 repeated 172 sums of the two relaxation energies to 0.3% of their mean in the wider gaps, and to 0.5% in the narrower. In one more it ended in another electronic state, and was 55% higher. A barrier that rests on an extended curve is rough. Searching 61 defects again, with three times the random moves, found a lower state at 7 of their 183 stable charges (4%).", "definitions": "Q is the mass-weighted distance along the straight line from the higher charge's minimum (x = 0) to the lower's (x = 1). A charge's relaxation energy is its energy at the other's structure above its own minimum. Its phonon energy is from the cell's curvature along Q about that minimum, and its Huang–Rhys factor counts the phonons in its relaxation. A barrier on the curves is the least classical energy at which the two states meet, with the carrier at its band's edge. Tunnelling or a crossing off the line can make a real activation energy far lower, and a repulsive centre's field adds to it. Marcus's is (released − λ)²/4λ, for the mean relaxation energy λ, where the two are within twofold. A capture is inverted if it releases more than the final charge's relaxation energy. Light's energies are vertical ones, between the level and that band's edge. They're given where they lie in the gap and both charges keep the carrier on the defect, and don't show that it glows. A width is at half height, for a Gaussian. It takes one vibration along the line for all those in the cell, and so is narrower than they would give wherever soft and stiff ones both take part. A cross-section is for direct capture by many phonons alone, into one final structure, and is the coefficient over √(3kT/m), with the density-of-states mass. It leaves out capture through excited or hydrogen-like states, other vibrations, Auger capture and light, so a real one can be far larger. The carrier is taken to be in its band, though many oxides trap holes by themselves. A host's atom between the sites, with an empty site beside it, has sometimes just swung aside by about 1 Å, with its bonds whole. A small v is a vacancy.", "notes_with_values_in_HSE06_unless_they_name_another_method": ["In this host HSE06 traps a hole with no defect, about 0.35 eV from its band's edge. So a defect binds one only by as much as its level is deeper than that.", "Some of these results are doubtful; see the notes after them."], "band_gap_eV": {"HSE06": 5.62, "DD-r²SCAN": 6.33, "HISS": 6.49, "r²SCAN": 4.47}, "level_above_valence_band_eV": {"HSE06": 2.08, "DD-r²SCAN": 2.47, "HISS": 2.64, "r²SCAN": 1.42}, "distance_between_the_minima_u½Å": {"HSE06": 3.14, "DD-r²SCAN": 3.14, "HISS": 3.16, "r²SCAN": 3.03}, "longest_move_of_an_atom_Å": {"HSE06": 0.14, "DD-r²SCAN": 0.14, "HISS": 0.14, "r²SCAN": 0.13}, "part_of_each_relaxation_energy_from_ions_beyond_the_cell_eV": 0.29, "states": [{"charge": -1, "net_spin_μB": 1, "structure_in_HSE06": "One N lies on a 4-fold site of O, with 2 Zr at 2.13 to 2.24 Å, 2 Hf at 2.16 to 2.20 Å, 1 N at 2.39 Å and 4 O at 2.59 to 2.72 Å. One N lies on a 4-fold site of O, with 2 Hf at 2.11 to 2.20 Å, 2 Zr at 2.19 to 2.24 Å, 1 N at 2.39 Å and 4 O at 2.59 to 2.74 Å. Those two atoms are 2.39 Å apart.", "relaxation_energy_eV": {"HSE06": 1.09, "DD-r²SCAN": 1.13, "HISS": 1.2, "r²SCAN": 0.96}, "phonon_energy_meV": {"HSE06": 26, "DD-r²SCAN": 27, "HISS": 28, "r²SCAN": 25}, "Huang_Rhys_factor": {"HSE06": 34.0, "DD-r²SCAN": 35.0, "HISS": 37.0, "r²SCAN": 30.0}}, {"charge": -2, "net_spin_μB": 0, "structure_in_HSE06": "One N lies on a 4-fold site of O, with 2 Zr at 2.06 to 2.14 Å, 2 Hf at 2.10 to 2.18 Å, 2 O at 2.58 Å and 1 N at 2.63 Å. One N lies on a 4-fold site of O, with 2 Zr at 2.08 to 2.16 Å, 2 Hf at 2.10 to 2.17 Å, 3 O at 2.57 to 2.69 Å and 1 N at 2.63 Å. Those two atoms are 2.63 Å apart.", "relaxation_energy_eV": {"HSE06": 1.25, "DD-r²SCAN": 1.28, "HISS": 1.35, "r²SCAN": 1.13}, "phonon_energy_meV": {"HSE06": 29, "DD-r²SCAN": 30, "HISS": 31, "r²SCAN": 28}, "Huang_Rhys_factor": {"HSE06": 36.0, "DD-r²SCAN": 37.0, "HISS": 38.0, "r²SCAN": 33.0}}], "electron_capture": {"reaction": "N_O–N_O(-1) + e⁻ → N_O–N_O(-2)", "centre": "repulsive", "energy_released_eV": {"HSE06": 3.54, "DD-r²SCAN": 3.86, "HISS": 3.86, "r²SCAN": 3.04}, "Marcus's_barrier_eV": {"HSE06": 1.21, "DD-r²SCAN": 1.47, "HISS": 1.3, "r²SCAN": 0.96}, "emitted_light_eV": {"HSE06": 2.3, "DD-r²SCAN": 2.58, "HISS": 2.5, "r²SCAN": 1.92}, "its_width_at_0_K_eV": {"HSE06": 0.54, "DD-r²SCAN": 0.54, "HISS": 0.56, "r²SCAN": 0.52}, "absorbed_light_that_frees_the_carrier_eV": {"HSE06": 4.63, "DD-r²SCAN": 4.99, "HISS": 5.06, "r²SCAN": 4.0}, "direct_multiphonon_cross_section_at_300_K_cm²": {"HSE06": "under 1e-24", "DD-r²SCAN": "under 1e-24", "HISS": "under 1e-24", "r²SCAN": "under 1e-24"}, "in_HSE06": {"coupling_eV_per_u½Å": 0.0084, "coupling_taken_at": "N_O–N_O(-2)", "Sommerfeld_factor_at_300_K": 0.015}}, "hole_capture": {"reaction": "N_O–N_O(-2) + h⁺ → N_O–N_O(-1)", "centre": "attractive", "energy_released_eV": {"HSE06": 2.08, "DD-r²SCAN": 2.47, "HISS": 2.64, "r²SCAN": 1.42}, "barrier_rests_on_an_extended_curve_in": "HSE06, DD-r²SCAN and HISS", "barrier_on_the_curves_eV": {"r²SCAN": 0.08}, "Marcus's_barrier_eV": {"HSE06": 0.18, "DD-r²SCAN": 0.33, "HISS": 0.36, "r²SCAN": 0.03}, "emitted_light_eV": {"HSE06": 0.99, "DD-r²SCAN": 1.34, "HISS": 1.43, "r²SCAN": 0.47}, "its_width_at_0_K_eV": {"HSE06": 0.48, "DD-r²SCAN": 0.49, "HISS": 0.51}, "absorbed_light_that_frees_the_carrier_eV": {"HSE06": 3.32, "DD-r²SCAN": 3.75, "HISS": 3.99, "r²SCAN": 2.55}, "doubts_on_the_cross_section": "An attractive centre often captures much faster through its hydrogen-like states.", "direct_multiphonon_cross_section_at_300_K_cm²": {"HSE06": 6.9e-17, "DD-r²SCAN": 6.3e-19, "HISS": 3e-19, "r²SCAN": 8e-15}, "its_range_among_the_hybrids_in_decades": 2.4, "in_HSE06": {"coupling_eV_per_u½Å": 0.009, "coupling_taken_at": "N_O–N_O(-1)", "Sommerfeld_factor_at_300_K": 18.0, "coefficient_at_300_K_cm³_per_s": 5.1e-10, "cross_section_cm²": {"150 K": 4e-17, "450 K": 1.5e-16}, "its_activation_energy_near_300_K_eV": 0.04}}, "agreement_between_methods": {"the_level_lies": {"in the gap's lower half": "HSE06, DD-r²SCAN, HISS and r²SCAN"}, "the_lower_barrier_on_the_curves_is": {"the hole's": "HSE06, DD-r²SCAN, HISS and r²SCAN"}, "the_electron's_capture_is": {"inverted": "HSE06, DD-r²SCAN, HISS and r²SCAN"}, "the_hole's_capture_is": {"inverted": "HSE06, DD-r²SCAN, HISS and r²SCAN"}, "range_of_λ_among_the_hybrids_as_percent_of_its_mean": 9}, "atoms_in_HSE06": {"orbital_that_takes_the_carrier": "By Löwdin's projections at x = 0.5 and one k-point, which can make like atoms differ, it has 33% on N2 (mostly p), 31% on N1 (mostly p) and 6% on Zr2 (mostly d), and 1% on the half of the atoms that is furthest from the defect.", "bonds_and_near_distances_that_change_most_Å_from_-1_to_-2": ["N1–N2 2.39 → 2.63", "Zr2–N2 2.191 → 2.078", "Zr4–N1 2.243 → 2.141", "Zr3–N2 2.236 → 2.158", "O8–Hf1 2.162 → 2.237", "Zr1–N1 2.125 → 2.056", "Hf2–O7 2.067 → 2.136"], "columns": "atom | place at x = 0, in Å from the defect's middle | move to x = 1, in Å | moments at x = 0 and 1, in μB | Bader charges likewise", "nearest_atoms": ["N1 | -0.07 -0.01 -1.19 | 0.01 -0.03 -0.12 | 0.36 0.00 | -1.53 -1.74", "N2 | 0.07 0.01 1.19 | 0.02 -0.04 0.13 | 0.38 0.00 | -1.52 -1.73", "Hf1 | 1.52 0.96 -0.01 | -0.10 -0.07 0.00 | 0.02 0.00 | 2.70 2.68", "Zr1 | -1.46 0.95 -2.48 | 0.03 -0.03 -0.03 | 0.02 0.00 | 2.69 2.67", "Hf2 | -1.16 -1.41 0.03 | 0.08 0.09 -0.02 | 0.03 0.00 | 2.70 2.68", "Zr2 | 1.15 -1.38 2.49 | -0.03 0.01 0.04 | 0.05 0.00 | 2.69 2.66", "Zr3 | -1.48 0.95 2.50 | 0.05 -0.04 0.02 | 0.02 0.00 | 2.70 2.68", "Zr4 | 1.15 -1.39 -2.47 | -0.02 0.04 -0.05 | 0.02 0.00 | 2.71 2.69", "O1 | -0.09 -0.03 3.78 | -0.01 -0.01 0.10 | 0.03 0.00 | -1.38 -1.38", "O2 | 0.58 -2.48 -0.73 | 0.00 0.00 -0.03 | 0.00 0.00 | -1.38 -1.38", "O3 | 0.13 -0.05 -3.78 | -0.01 0.00 -0.10 | 0.03 0.00 | -1.38 -1.39", "O4 | -0.62 -2.43 1.82 | 0.01 -0.03 -0.01 | 0.00 0.00 | -1.37 -1.36", "O5 | -2.59 -0.42 1.27 | 0.01 0.00 0.00 | 0.00 0.00 | -1.39 -1.39", "O6 | 2.61 -0.43 -1.26 | -0.01 -0.02 0.00 | 0.00 0.00 | -1.39 -1.40", "O7 | -2.06 -3.10 -0.74 | 0.01 0.03 0.01 | 0.00 0.00 | -1.38 -1.39", "O8 | 3.27 1.99 -0.75 | -0.03 -0.02 0.00 | 0.00 0.00 | -1.38 -1.38"]}, "curves_in_HSE06": {"columns": "x | Q in u½Å | the cell's energy in eV above its own minimum, of N_O–N_O(-1) | of N_O–N_O(-2). Brackets mark a point that the curve leaves out, as one charge's electrons are changing their state there or before it, and a dash one that wasn't obtained.", "points": ["-1.80 | -5.65 | 2.577 | (6.400)", "-1.31 | -4.13 | 1.397 | 4.735", "-0.86 | -2.70 | 0.600 | 3.173", "-0.42 | -1.31 | 0.140 | 1.886", "0.00 | 0.00 | 0.000 | 0.961", "0.25 | 0.79 | 0.051 | 0.548", "0.50 | 1.57 | 0.202 | 0.247", "0.75 | 2.36 | 0.454 | 0.063", "1.00 | 3.14 | 0.804 | 0.000", "1.38 | 4.33 | 1.506 | 0.145", "1.76 | 5.54 | (2.311) | 0.607", "2.15 | 6.76 | – | 1.407", "2.55 | 8.02 | – | 2.607"]}, "host_crystal": {"primitive_cell_Å": ["0.0000 5.0511 0.0000", "-0.0077 0.0000 5.0781", "5.2654 0.0000 -0.0080"], "supercell_matrix": [[-2, 1, -1], [1, -2, -1], [-1, -2, 1]], "nearest_image_Å": 12.5, "means_over_directions_in_r²SCAN": {"optical_permittivity": 4.88, "static_permittivity": 23.6, "mean_longitudinal_optical_phonon_meV": 83}, "masses_of_one_band_and_valley_in_HSE06": {"electron": {"density_of_states": 1.8, "harmonic_mean": 1.8}, "hole": {"density_of_states": 2.5, "harmonic_mean": 1.7}}}, "notes_on_the_results": {"notes_with_values_in_HSE06_unless_they_name_another_method": ["This N_O–N_O(-1) lies 0.02 eV above the lowest that was found at that charge, which lies on site 2 of O's 4 kinds (2 Hf and 1 Zr at a mean 2.11 Å in the crystal) and site 3 of O's 4 kinds (2 Hf and 2 Zr at a mean 2.19 Å in the crystal). The level between the two charges' lowest states, which needs a change of site, is at 2.10 eV from the valence band's edge.", "N_O–N_O(-1) is never the lowest charge (a negative U), by at least 0.64 eV: +1 and -2 are equal at 2.74 eV from the valence band's edge, though their lowest states and its own aren't all on one kind of site.", "In the search for starts this pair at -2 lay above its separated parts at every Fermi level, so there it isn't bound, and would last only while they can't move.", "When the lowest N_O–N_O(-1) was given an electron, it relaxed to a state 0.43 eV above the lowest N_O–N_O(-2), which lies on site 3 of O's 4 kinds (2 Hf and 2 Zr at a mean 2.19 Å in the crystal) and site 4 of O's 4 kinds (2 Hf and 2 Zr at a mean 2.19 Å in the crystal)."]}, "run_times": ["HSE06 relaxation and search for lower electronic states in our DFT code, 4 runs (144 atoms): 27 to 38 s each on one H100.", "HSE06 in our DFT code: both charges' relaxations, the points of both curves, and the searches for lower electronic states (144 atoms): 263 s on one H100.", "HSE06 relaxation of the perfect supercell, and band edges in the primitive cell, in our DFT code (144 atoms): 24 s on one H200.", "HSE06 electron–phonon couplings with the band edges in our DFT code (144 atoms): 145 s on one H100.", "DD-r²SCAN in our DFT code: both charges' relaxations, the points of both curves, and the searches for lower electronic states (144 atoms): 262 s on one H100.", "DD-r²SCAN relaxation of the perfect supercell, and band edges in the primitive cell, in our DFT code (144 atoms): 24 s on one H200.", "HISS in our DFT code: both charges' relaxations, the points of both curves, and the searches for lower electronic states (144 atoms): 351 s on one H100.", "HISS relaxation of the perfect supercell, and band edges in the primitive cell, in our DFT code (144 atoms): 34 s on one H200.", "r²SCAN in our DFT code: both charges' relaxations, the points of both curves, and the searches for lower electronic states (144 atoms): 780 s on 32 vCPUs (Intel Xeon 6975P-C).", "r²SCAN relaxation of the perfect supercell, and band edges in the primitive cell, in our DFT code (144 atoms): 17 s on 32 vCPUs (AMD EPYC)."]}